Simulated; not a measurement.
{"series": "SH on the dangling bonds in a stack of Si₄O₅N₂ on Si(001)", "what_changes": "the site", "about": "These values are gathered from the members' own records, and the series may have further members that aren't given here. A pair of members is compared in the methods that have both. The methods disagree on it if two put it in opposite orders, each by more than any stated margin, and it's otherwise too close to tell if one is within that margin. Signs are counted likewise. A percentage is null where the mean size is within the margin. Agreement between methods doesn't show that they're right.", "quantities": [{"quantity": "the binding energy against the free atoms or radicals, in eV, with the Fermi level at mid-gap in Si", "methods_and_checks": ["Plane-wave PAW DFT, with waves that fade out about a cutoff of 510 eV and end at 561, the one k-point (¼, ¼, ¼) and 0.01 eV of Gaussian smearing. The meta-GGA r²SCAN and the screened hybrid HSE06 each relaxed all the atoms, at a fixed lattice. The learned potential PET-MAD proposed the forms. Each defect is in its lowest held charge, and a group such as OH is whole unless a note says otherwise. A layer's band edges are calculated apart, in the same functional on a k-mesh, and lined up by the potential at its inner atoms. They are the bulk material's, and lack a thin layer's confinement, though a monolayer's are those of the lone sheet. A crystal's have r²SCAN's shift from spin–orbit coupling, which nothing else has, and a glass's lie in the tails of its bands. Against 10 measured activation energies of H₂'s reaction with dangling bonds and of the H's loss, with zero-point terms, HSE06 was 0.35 eV off on average (16% of their size). That missed our marks, but beat predicting no change between like cases. The others' mean misses were: HISS 0.36 eV (17%), r²SCAN 0.39 eV (18%). At the Si and Ge of a channel, its barriers counted from H₂ in the gas were on average 0.33 eV too low (21%), and its energies to free an H atom 0.48 eV too high (18%). Some of the measured barriers count from H₂ dissolved in the oxide, which could move that first error by 0.1 eV (6%) either way. Those are all in Si, SiGe, SiC or SiO₂, and no other material's, passivant's or step's energy was checked. r²SCAN's anharmonic X–H stretches were on average 2.6% from 12 measured ones, some of them on free surfaces. That failed our check, as it did no better between like cases than predicting no change. Against 10 measured levels of dangling bonds at Si and SiC under SiO₂, HSE06 was 0.58 eV off on average (28% of the gap). That failed our check, as it did no better between like cases than predicting no change. On Si its +1/0 levels were on average 0.31 eV too low (28%), and its 0/−1 levels 0.13 eV too high (12%). On SiC those of a C adatom over a second-layer C, which may not be the measured centre, were 2.01 eV too high (62%). Against 46 measured levels of main-group defects in bulk crystals, placed in the middle of such stacks' channels, HSE06 gave a value for 43, and was 0.13 eV off on average (7% of the gap). That missed our marks, but beat predicting no change between like cases. Against 24 measured levels of transition metals placed likewise, HSE06 was 0.18 eV off on average (13% of the gap). That passed our check. Against 9 measured levels in insulators, which are less surely assigned, HSE06 gave a value for 7, and was 0.54 eV off on average (8% of the insulator's calculated gap), mostly too low. That missed our marks, but beat predicting no change between like cases. Against 36 measured valence offsets at insulators, HSE06 was 0.73 eV off on average (36% of their size), mostly too low. That missed our marks, but beat predicting no change between like cases. HSE06's isotropic hyperfine couplings were a median of 22% from 9 measured ones. That missed our marks, but beat predicting no change between like cases."], "members": [{"member": "a dangling bond on Si, backed by three Si (a centre of the Pb family), at H119, 0.9 Å into the Si from interface 1, Si(001) under Si₄O₅N₂", "note": "The stack was built round an H atom at this site, so a larger passivant may have less room than one that was there as the insulator grew. In HSE06 the passivant isn't only a cap, as it also bonds to other atoms: in charge +1, Si97. Such a charge's energies aren't those of one bond.", "HSE06": 1.2, "HISS": 1.11, "r²SCAN": 1.22}, {"member": "a dangling bond on Si, backed by three Si (a model of the Pb1 centre), at H122, 1.1 Å into the Si from interface 2, Si(001) under Si₄O₅N₂", "note": "The stack was built round an H atom at this site, so a larger passivant may have less room than one that was there as the insulator grew. In HSE06 the passivant isn't only a cap, as it also bonds to other atoms: in charge +2, Si10. Such a charge's energies aren't those of one bond.", "HSE06": 1.43, "HISS": 1.45, "r²SCAN": 1.53}, {"member": "a dangling bond on Si, backed by two N and one O, at H148, 4.1 Å into the amorphous Si₄O₅N₂ from interface 1, Si(001) under Si₄O₅N₂", "note": "The stack was built round an H atom at this site, so a larger passivant may have less room than one that was there as the insulator grew.", "HSE06": 1.13, "HISS": 1.18, "r²SCAN": 1.22}, {"member": "a dangling bond on Si, backed by two N and one O, at H150, 1.9 Å into the amorphous Si₄O₅N₂ from interface 1, Si(001) under Si₄O₅N₂", "note": "At mid-gap HSE06 has the charge +1 when bare, and 0 with the passivant. The stack was built round an H atom at this site, so a larger passivant may have less room than one that was there as the insulator grew.", "HSE06": 2.81, "HISS": 2.83, "r²SCAN": 3.17}], "agreement": {"margin": 0.05, "all methods": {"on_each_member's_sign": {"agree": 4, "disagree": 0}, "on_each_pair's_order": {"agree": 5, "disagree": 1}}, "HISS against HSE06": {"on_each_member's_sign": {"agree": 4, "disagree": 0}, "on_each_pair's_order": {"agree": 5, "disagree": 1}, "mean_difference": 0.0, "mean_absolute_difference_as_percent_of_the_mean_size": 2.7, "mean_absolute_difference_in_changes_between_members_as_percent_of_their_mean_size": 8.0}, "r²SCAN against HSE06": {"on_each_member's_sign": {"agree": 4, "disagree": 0}, "on_each_pair's_order": {"agree": 5, "disagree": 0, "too_close_to_tell": 1}, "mean_difference": 0.143, "mean_absolute_difference_as_percent_of_the_mean_size": 8.7, "mean_absolute_difference_in_changes_between_members_as_percent_of_their_mean_size": 19.5}}}, {"quantity": "the energy that passivation takes up, in eV, with atoms exchanged with their elements and the Fermi level at mid-gap in Si", "methods_and_checks": ["Plane-wave PAW DFT, with waves that fade out about a cutoff of 510 eV and end at 561, the one k-point (¼, ¼, ¼) and 0.01 eV of Gaussian smearing. The meta-GGA r²SCAN and the screened hybrid HSE06 each relaxed all the atoms, at a fixed lattice. The learned potential PET-MAD proposed the forms. Each defect is in its lowest held charge, and a group such as OH is whole unless a note says otherwise. A layer's band edges are calculated apart, in the same functional on a k-mesh, and lined up by the potential at its inner atoms. They are the bulk material's, and lack a thin layer's confinement, though a monolayer's are those of the lone sheet. A crystal's have r²SCAN's shift from spin–orbit coupling, which nothing else has, and a glass's lie in the tails of its bands. Against 10 measured activation energies of H₂'s reaction with dangling bonds and of the H's loss, with zero-point terms, HSE06 was 0.35 eV off on average (16% of their size). That missed our marks, but beat predicting no change between like cases. The others' mean misses were: HISS 0.36 eV (17%), r²SCAN 0.39 eV (18%). At the Si and Ge of a channel, its barriers counted from H₂ in the gas were on average 0.33 eV too low (21%), and its energies to free an H atom 0.48 eV too high (18%). Some of the measured barriers count from H₂ dissolved in the oxide, which could move that first error by 0.1 eV (6%) either way. Those are all in Si, SiGe, SiC or SiO₂, and no other material's, passivant's or step's energy was checked. r²SCAN's anharmonic X–H stretches were on average 2.6% from 12 measured ones, some of them on free surfaces. That failed our check, as it did no better between like cases than predicting no change. Against 10 measured levels of dangling bonds at Si and SiC under SiO₂, HSE06 was 0.58 eV off on average (28% of the gap). That failed our check, as it did no better between like cases than predicting no change. On Si its +1/0 levels were on average 0.31 eV too low (28%), and its 0/−1 levels 0.13 eV too high (12%). On SiC those of a C adatom over a second-layer C, which may not be the measured centre, were 2.01 eV too high (62%). Against 46 measured levels of main-group defects in bulk crystals, placed in the middle of such stacks' channels, HSE06 gave a value for 43, and was 0.13 eV off on average (7% of the gap). That missed our marks, but beat predicting no change between like cases. Against 24 measured levels of transition metals placed likewise, HSE06 was 0.18 eV off on average (13% of the gap). That passed our check. Against 9 measured levels in insulators, which are less surely assigned, HSE06 gave a value for 7, and was 0.54 eV off on average (8% of the insulator's calculated gap), mostly too low. That missed our marks, but beat predicting no change between like cases. Against 36 measured valence offsets at insulators, HSE06 was 0.73 eV off on average (36% of their size), mostly too low. That missed our marks, but beat predicting no change between like cases. HSE06's isotropic hyperfine couplings were a median of 22% from 9 measured ones. That missed our marks, but beat predicting no change between like cases."], "members": [{"member": "a dangling bond on Si, backed by three Si (a centre of the Pb family), at H119, 0.9 Å into the Si from interface 1, Si(001) under Si₄O₅N₂", "note": "The stack was built round an H atom at this site, so a larger passivant may have less room than one that was there as the insulator grew. In HSE06 the passivant isn't only a cap, as it also bonds to other atoms: in charge +1, Si97. Such a charge's energies aren't those of one bond.", "HSE06": 0.14, "HISS": 0.12, "r²SCAN": 0.22}, {"member": "a dangling bond on Si, backed by three Si (a model of the Pb1 centre), at H122, 1.1 Å into the Si from interface 2, Si(001) under Si₄O₅N₂", "note": "The stack was built round an H atom at this site, so a larger passivant may have less room than one that was there as the insulator grew. In HSE06 the passivant isn't only a cap, as it also bonds to other atoms: in charge +2, Si10. Such a charge's energies aren't those of one bond.", "HSE06": -0.08, "HISS": -0.21, "r²SCAN": -0.09}, {"member": "a dangling bond on Si, backed by two N and one O, at H148, 4.1 Å into the amorphous Si₄O₅N₂ from interface 1, Si(001) under Si₄O₅N₂", "note": "The stack was built round an H atom at this site, so a larger passivant may have less room than one that was there as the insulator grew.", "HSE06": 0.22, "HISS": 0.05, "r²SCAN": 0.22}, {"member": "a dangling bond on Si, backed by two N and one O, at H150, 1.9 Å into the amorphous Si₄O₅N₂ from interface 1, Si(001) under Si₄O₅N₂", "note": "At mid-gap HSE06 has the charge +1 when bare, and 0 with the passivant. The stack was built round an H atom at this site, so a larger passivant may have less room than one that was there as the insulator grew.", "HSE06": -1.46, "HISS": -1.59, "r²SCAN": -1.73}], "agreement": {"margin": 0.05, "all methods": {"on_each_member's_sign": {"agree": 3, "disagree": 0, "too_close_to_tell": 1}, "on_each_pair's_order": {"agree": 5, "disagree": 1}}, "HISS against HSE06": {"on_each_member's_sign": {"agree": 3, "disagree": 0, "too_close_to_tell": 1}, "on_each_pair's_order": {"agree": 5, "disagree": 1}, "mean_difference": -0.113, "mean_absolute_difference_as_percent_of_the_mean_size": 23.7, "mean_absolute_difference_in_changes_between_members_as_percent_of_their_mean_size": 8.6}, "r²SCAN against HSE06": {"on_each_member's_sign": {"agree": 4, "disagree": 0}, "on_each_pair's_order": {"agree": 5, "disagree": 0, "too_close_to_tell": 1}, "mean_difference": -0.05, "mean_absolute_difference_as_percent_of_the_mean_size": 18.9, "mean_absolute_difference_in_changes_between_members_as_percent_of_their_mean_size": 20.2}}}, {"quantity": "the level +1/0 with the passivant, in eV over the valence edge of Si", "methods_and_checks": ["Plane-wave PAW DFT, with waves that fade out about a cutoff of 510 eV and end at 561, the one k-point (¼, ¼, ¼) and 0.01 eV of Gaussian smearing. The meta-GGA r²SCAN and the screened hybrid HSE06 each relaxed all the atoms, at a fixed lattice. The learned potential PET-MAD proposed the forms. Each defect is in its lowest held charge, and a group such as OH is whole unless a note says otherwise. A layer's band edges are calculated apart, in the same functional on a k-mesh, and lined up by the potential at its inner atoms. They are the bulk material's, and lack a thin layer's confinement, though a monolayer's are those of the lone sheet. A crystal's have r²SCAN's shift from spin–orbit coupling, which nothing else has, and a glass's lie in the tails of its bands. Against 10 measured activation energies of H₂'s reaction with dangling bonds and of the H's loss, with zero-point terms, HSE06 was 0.35 eV off on average (16% of their size). That missed our marks, but beat predicting no change between like cases. The others' mean misses were: HISS 0.36 eV (17%), r²SCAN 0.39 eV (18%). At the Si and Ge of a channel, its barriers counted from H₂ in the gas were on average 0.33 eV too low (21%), and its energies to free an H atom 0.48 eV too high (18%). Some of the measured barriers count from H₂ dissolved in the oxide, which could move that first error by 0.1 eV (6%) either way. Those are all in Si, SiGe, SiC or SiO₂, and no other material's, passivant's or step's energy was checked. r²SCAN's anharmonic X–H stretches were on average 2.6% from 12 measured ones, some of them on free surfaces. That failed our check, as it did no better between like cases than predicting no change. Against 10 measured levels of dangling bonds at Si and SiC under SiO₂, HSE06 was 0.58 eV off on average (28% of the gap). That failed our check, as it did no better between like cases than predicting no change. On Si its +1/0 levels were on average 0.31 eV too low (28%), and its 0/−1 levels 0.13 eV too high (12%). On SiC those of a C adatom over a second-layer C, which may not be the measured centre, were 2.01 eV too high (62%). Against 46 measured levels of main-group defects in bulk crystals, placed in the middle of such stacks' channels, HSE06 gave a value for 43, and was 0.13 eV off on average (7% of the gap). That missed our marks, but beat predicting no change between like cases. Against 24 measured levels of transition metals placed likewise, HSE06 was 0.18 eV off on average (13% of the gap). That passed our check. Against 9 measured levels in insulators, which are less surely assigned, HSE06 gave a value for 7, and was 0.54 eV off on average (8% of the insulator's calculated gap), mostly too low. That missed our marks, but beat predicting no change between like cases. Against 36 measured valence offsets at insulators, HSE06 was 0.73 eV off on average (36% of their size), mostly too low. That missed our marks, but beat predicting no change between like cases. HSE06's isotropic hyperfine couplings were a median of 22% from 9 measured ones. That missed our marks, but beat predicting no change between like cases."], "members": [{"member": "a dangling bond on Si, backed by three Si (a centre of the Pb family), at H119, 0.9 Å into the Si from interface 1, Si(001) under Si₄O₅N₂", "note": "The stack was built round an H atom at this site, so a larger passivant may have less room than one that was there as the insulator grew. In HSE06 the passivant isn't only a cap, as it also bonds to other atoms: in charge +1, Si97. Such a charge's energies aren't those of one bond.", "HSE06": -1.61, "HISS": -1.61, "TASK": -1.83, "r²SCAN": -1.68}, {"member": "a dangling bond on Si, backed by three Si (a model of the Pb1 centre), at H122, 1.1 Å into the Si from interface 2, Si(001) under Si₄O₅N₂", "note": "The stack was built round an H atom at this site, so a larger passivant may have less room than one that was there as the insulator grew. In HSE06 the passivant isn't only a cap, as it also bonds to other atoms: in charge +2, Si10. Such a charge's energies aren't those of one bond.", "HSE06": -0.23, "HISS": -0.18, "TASK": -0.53, "r²SCAN": -0.32}], "agreement": {"margin": 0.05, "HISS against HSE06": {"on_each_member's_sign": {"agree": 2, "disagree": 0}, "on_each_pair's_order": {"agree": 1, "disagree": 0}, "mean_difference": 0.025, "mean_absolute_difference_as_percent_of_the_mean_size": 2.7, "mean_absolute_difference_in_changes_between_members_as_percent_of_their_mean_size": 3.6}, "TASK against HSE06": {"on_each_member's_sign": {"agree": 2, "disagree": 0}, "on_each_pair's_order": {"agree": 1, "disagree": 0}, "mean_difference": -0.26, "mean_absolute_difference_as_percent_of_the_mean_size": 28.3, "mean_absolute_difference_in_changes_between_members_as_percent_of_their_mean_size": 5.8}, "r²SCAN against HSE06": {"on_each_member's_sign": {"agree": 2, "disagree": 0}, "on_each_pair's_order": {"agree": 1, "disagree": 0}, "mean_difference": -0.08, "mean_absolute_difference_as_percent_of_the_mean_size": 8.7, "mean_absolute_difference_in_changes_between_members_as_percent_of_their_mean_size": 1.4}}}]}